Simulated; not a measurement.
{"formula": "PbSO3", "space_group": "P2_1/m", "property": "relaxed structure and formation energy", "method": {"name": "r²SCAN", "program": "dft", "known_error": "On oxides and halides in our tests, it missed measured formation enthalpies by 0.07 eV per atom and volumes by 1% on average. Its competing phases and elements may have used any of our builds. Put on one zero, their energies agreed within 0.13 meV per atom in nine of ten, but about one magnetic run in fifty ended in another state."}, "notes": ["A learned potential took the relaxation's first steps, and DFT finished it. No distortion of lower symmetry was looked for, except any that an order of spins or orbitals brings, so the crystal may be unstable against one.", "The values with spin–orbit coupling rest on a further run, with no atom moved. All the others leave it out. In our tests on four compounds of Pb, formation energies lay 0.12 eV per atom below measured enthalpies on average without the coupling, and 0.03 below with it.", "The hull is built from a list of measured and predicted phases of these elements, in the same method. Most of those were relaxed by a learned potential and then loosely by DFT, which in a few left the potential's cell as it was.", "Without spin–orbit coupling, which lowers free atoms of Tl, Pb, Bi and Po, the cohesive energy is too high.", "A label such as O1 counts that element's sites, in the structure's order.", "The formation energy is relative to fcc Pb, orthorhombic S₈ and O₂ molecules.", "The gap in r²SCAN is typically 20 to 30% too narrow, by our tests.", "With spin–orbit coupling a gap in r²SCAN is usually too narrow, so it needn't be nearer the real one than the gap without."], "caution": "Some of these results are doubtful; see the notes after them.", "values": {"formation_energy_eV_per_atom": -1.395, "energy_above_hull_meV_per_atom": 100, "cohesive_energy_eV_per_atom": 4.25, "band_gap_eV": 3.75, "gap_is_direct": true, "least_direct_gap_eV": 3.75, "density_g_per_cm3": 6.47, "volume_Å3_per_atom": 14.74, "magnetic_order": "none", "formation_energy_with_spin_orbit_eV_per_atom": -1.322, "band_gap_with_spin_orbit_eV": 3.16, "least_direct_gap_with_spin_orbit_eV": 3.16, "dimensions_of_bonding": 3, "is_polar": false, "nearest_neighbours_Å": {"S–O": 1.53, "Pb–O": 2.57}, "neighbours": {"Pb": "9 O at 2.57 to 2.89 Å and 2 S at 3.36 and 3.40 Å [4 more S at 3.51 to 3.60 Å]", "S": "3 O (1 at 1.53 and 2 at 1.54 Å) and 2 Pb at 3.36 and 3.40 Å", "O1": "1 S at 1.53 Å and 3 Pb (1 at 2.71 and 2 at 2.89 Å)", "O2": "1 S at 1.54 Å and 3 Pb (1 at 2.57, 1 at 2.71 and 1 at 2.85 Å)"}, "lowest_mixture_of_other_formulas": [{"formula": "PbSO4", "space_group": "Pnma", "share_of_atoms": 0.9, "formation_energy_eV_per_atom": -1.587}, {"formula": "PbS", "space_group": "Fm-3m", "share_of_atoms": 0.1, "formation_energy_eV_per_atom": -0.666, "structure_is_from": "the Materials Project"}], "energy_above_that_mixture_meV_per_atom": 100}, "measured": ["Measured at an unlisted temperature: a = 4.505 Å, b = 5.333 Å, c = 6.405 Å and β = 106.24° (Tschermaks Mineralogische und Petrographische Mitteilungen 34, 289, 1985; COD 9009622). The relaxed volume is 0.2% smaller. In the measured cell, the relaxed fractional coordinates put every atom within 0.05 Å of its measured place.", "The measured refractive index is about 2.052, for sodium light, a mean of the three principal indices, by immersion in liquids, on natural crystals (Paar et al., Mineralogical Magazine, 1984).", "The measured refractive index is about 2.04, for light polarised along b, for sodium light, on a natural crystal (Paar et al., Mineralogical Magazine, 1984). In this crystal's measurements, a, b and c should be those of about 4.50, 5.33 and 6.41 Å. They haven't been renamed to suit the calculated cell, which may name its axes otherwise, as may the papers.", "Measured: density 6.4 g/cm³ (scotlandite, monoclinic, calculated from X-ray cell).", "Measured: density 6.37 g/cm³ (scotlandite, measured specific gravity).", "Measured: density 6.37 g/cm³ (scotlandite).", "Measured on PbSO3 (phase not stated): formation enthalpy -669.9 kJ/mol (298 K).", "Measured: volume 14.77 Å³/atom (diffraction)."], "structure": {"cell": {"a": 4.514, "b": 5.345, "c": 6.351, "beta": 105.86}, "sites": [["Pb", "2e", 0.1439, 0.25, 0.2777], ["S", "2e", 0.412, 0.25, 0.8262], ["O", "2e", 0.7625, 0.25, 0.8665], ["O", "4f", 0.301, 0.0243, 0.6743]], "relaxed_in": "r²SCAN", "before_relaxation": {"source": "a measured one from the Crystallography Open Database", "space_group": "P2_1/m", "cell": {"a": 4.505, "b": 5.333, "c": 6.405, "beta": 106.24}, "sites": [["Pb", "2e", 0.1458, 0.25, 0.2806], ["S", "2e", 0.4143, 0.25, 0.8244], ["O", "2e", 0.7592, 0.25, 0.8591], ["O", "4f", 0.3004, 0.027, 0.6731]]}}, "notes_on_the_results": {"notes": ["Through its 9 O, Pb shares edges with 8 Pb and 3 S, and corners with 2 Pb and 3 S. Through its 3 O, S shares edges with 3 Pb, and corners with 3 Pb.", "Another structure of this formula, one from the Materials Project in space group Pnma, lies 3 meV per atom below the crystal, which counts as a tie, and has nearly the same volume.", "The relaxed crystal is itself among the listed phases, one from the Materials Project, and the Materials Project or the COD lists a sample in its space group.", "No moments survive from a start with parallel spins.", "The band gap is direct, at the zone-boundary point k = (0.5, 0, 0). Here k is in the reciprocal axes of the conventional cell."]}, "run_times": {"relaxation_and_ground_state": ["r²SCAN single point, 2 runs (10 atoms): 5 s (40 k-points) and 10 s (60 k-points, spin-polarised) on 4 vCPUs (AMD EPYC).", "r²SCAN relaxation (10 atoms, 60 k-points, 8 steps): 13 s on 4 vCPUs (AMD EPYC).", "r²SCAN relaxation (10 atoms, 240 k-points, 2 steps): 8 s on 16 vCPUs (AMD EPYC).", "r²SCAN single point with band energies (10 atoms, 60 k-points, bands at 145 k-points): 8 s on 16 vCPUs (AMD EPYC).", "r²SCAN single point with band energies (10 atoms, 60 k-points, bands at 32 k-points): 9 s on 4 vCPUs (AMD EPYC).", "r²SCAN+SOC single point with band energies, 2 runs (10 atoms, 40 k-points): 7 s (bands at 14 k-points) and 7 s (with a search for the band edges over many further k-points) on 16 vCPUs (AMD EPYC).", "Together these used 10 vCPU-minutes."]}}